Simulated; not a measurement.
{"subject": "a clean grain boundary", "material": "Ta (bcc)", "boundary": "Σ57 (774)[1-10] symmetric tilt boundary", "method": "Plane-wave PAW DFT in our DFT code, at 0 K, without vibrations or spin–orbit coupling. The cell is a periodic bicrystal of 78 atoms, with two equivalent boundaries about 12 Å apart. r²SCAN relaxed its atoms (to 0.01 eV/Å, from a shaken start in place of the program's test for saddles) and its third vector, with the other two held at r²SCAN's bulk lattice. The boundary's energy is the bicrystal's excess over the perfect crystal, on the same k-points in the plane. The work of separation is the energy to part one boundary into two faces in the same repeat, so it has no plastic work and no larger reconstruction. The faces are as the cut leaves them, and may keep part of the boundary. r²SCAN relaxed the faces on a coarser mesh, and their energy is on the bicrystal's. The values in PBEsol and RPBE are single points on r²SCAN's structures, scaled evenly to each method's own bulk volume. The bicrystal's mesh has 54 k-points, a Gaussian smearing of 0.15 eV is extrapolated to none, and the smooth cutoff's middle is 450 eV in r²SCAN, 450 eV in PBEsol and 450 eV in RPBE. The search for lower electronic states was on for these energies.", "search": "Potentials only proposed the structures. 1,158 trials, many with annealing, varied the grains' slide and the boundary's number of atoms, in repeats of up to 2 coincidence cells. Most ran on the learned potential NEP89, and the learned potential PET-MAD ranked the best. The first two searches, which were independent, ended on the same energy. r²SCAN relaxed 5 candidates, and this is the lowest that ended soundly, or the simplest within 0.003 J/m² plus 0.7% of it. The cut is the weakest that the potential found among 70 flat and wavy ones, with the two weakest compared in r²SCAN.", "lab_check": "This sort missed its lab check, of clean boundaries in metals. The median of three of our higher-energy boundaries stood for a polycrystal. The energies were measured hot, and ours are at 0 K. Works of separation are unchecked.", "our_tests": "These are of samples from all our crystals. Of 62 boundaries searched again, about three times as long and from other seeds, 4 fell by 3 to 5% in energy and no other by over 1%. In 30, grains 1.7 times as thick changed the energy by 1.3% on average (at most 6.5%), and the excess volume by 0.03 Å (10% of its mean). Relaxing 13 again, with no symmetry and the program's own tolerances and test for saddles, left 12 within 0.5%, while one grain of the other transformed. On six, VASP's r²SCAN was within 3% of our DFT code's in the work of separation, and in the energy within 4%, or 0.003 J/m² for a twin of 0.02.", "geometry": {"relation": "The upper grain is the lower one turned by 180° about the boundary's normal.", "disorientation_deg": 44.0, "lower_grain's_directions": {"x": "[1-10]", "y": "[22-7]"}, "r²SCAN_lattice_constants_A": [3.305, 3.305, 3.305], "in_series": ["symmetric tilt about [1-10], at 136.0° (the tilt angle, which is 0° on (001))"]}, "boundary_energy_J_m2": {"r²SCAN": 1.483, "PBEsol": 1.51, "RPBE": 1.384}, "work_of_separation_J_m2": {"r²SCAN": 4.29, "PBEsol": 4.37, "RPBE": 3.65}, "agreement": "The methods agree on the sign of the boundary's energy, and span 8% of r²SCAN's value. The methods agree on the sign of the work of separation, and span 17% of r²SCAN's value.", "r²SCAN_plain_faces": {"about": "r²SCAN relaxed the perfect crystal's slab, 14 Å thick or more and in its smallest repeat, at the flat cut on this plane that the potential found weakest. Where the grains' planes differ, it's the mean of their two slabs. The work to those faces is the work of that cleaving less the boundary's energy.", "work_of_cleaving_the_perfect_crystal_J_m2": 5.77, "work_of_separation_to_those_faces_J_m2": 4.29}, "r²SCAN_form": {"about": "A bond joins atoms within 3.99 Å. An atom is disturbed if its nearest shells, of twelve or more atoms, lie, as a root mean square, over a tenth of the shortest bond from their places in either grain. A hole's radius is the distance from its middle to the nearest nucleus. Counts are for one boundary.", "excess_volume_A3_per_A2": 0.13, "repeat_in_coincidence_cells": 1, "repeat's_area_A2": 58.3, "the_boundary's_plane_is": "a mirror", "disturbed_atoms_per_nm2": 25.7, "net_bonds_missing_per_nm2": 6.9, "bonds_cut_in_separation_per_nm2": 54.9, "shortest_distances_A": {"bicrystal": {"Ta–Ta": 2.52}, "bulk": {"Ta–Ta": 2.86}}, "roomiest_hole's_radius_A": {"bicrystal": 2.12, "bulk": 1.85}}, "r²SCAN_sites": {"about": "The 12 most disturbed of the boundary's unlike sites, and then the bulk's.", "columns": ["element", "height_over_the_boundary_A", "in_each_repeat", "bonds", "shortest_bond_A", "mean_bond_A", "voronoi_volume_A3", "bader_charge_e"], "rows": [["Ta", 0.0, 1, 11, 2.52, 2.86, 16.5, -0.4], ["Ta", 0.0, 1, 12, 2.67, 2.94, 17.5, -0.22], ["Ta", 0.0, 1, 17, 2.8, 3.32, 21.4, 0.28], ["Ta", 0.0, 1, 14, 2.8, 3.09, 18.6, -0.02], ["Ta", 0.0, 1, 16, 2.85, 3.21, 19.8, 0.14], ["Ta", 1.33, 2, 12, 2.67, 2.98, 18.1, -0.18], ["Ta", 1.29, 2, 12, 2.58, 2.95, 17.3, -0.21], ["Ta", 1.69, 2, 14, 2.88, 3.12, 19.6, 0.11], ["Ta", 1.6, 2, 14, 2.85, 3.07, 18.8, 0.15], ["Ta", 2.44, 2, 14, 2.52, 3.08, 18.0, -0.01], ["Ta", 2.83, 2, 14, 2.76, 3.11, 18.2, -0.12], ["Ta", 2.62, 2, 14, 2.67, 3.07, 17.7, -0.08], ["Ta", "bulk", null, 14, 2.86, 3.05, 18.0, 0.0]]}, "r²SCAN_other_forms": [{"repeat_in_coincidence_cells": 1, "boundary_energy_J_m2": 1.484, "excess_volume_A3_per_A2": 0.13}, {"repeat_in_coincidence_cells": 2, "boundary_energy_J_m2": 1.515, "excess_volume_A3_per_A2": 0.15}], "r²SCAN_structure": {"about": "The relaxed bicrystal, in Cartesian Å. One boundary lies at z = 12.20, and the other at about 0.", "cell": [[4.674, 0.0, 0.0], [2.337, 12.475, 0.0], [0.0, 0.0, 24.396]], "atoms": ["Ta 5.84 10.15 0.00", "Ta 1.17 4.64 0.00", "Ta 3.51 11.70 0.00", "Ta 3.51 6.28 0.00", "Ta 3.51 0.77 0.00", "Ta 3.51 3.34 1.29", "Ta 3.51 8.81 1.33", "Ta 1.17 1.74 1.60", "Ta 5.84 7.17 1.69", "Ta 3.51 0.14 2.44", "Ta 3.51 5.72 2.62", "Ta 3.51 11.12 2.83", "Ta 1.17 4.15 3.17", "Ta 5.84 9.56 3.33", "Ta 3.51 2.63 3.91", "Ta 3.51 8.10 4.05", "Ta 1.17 1.09 4.42", "Ta 5.84 6.57 4.66", "Ta 5.84 12.00 5.06", "Ta 3.51 5.05 5.35", "Ta 3.51 10.47 5.57", "Ta 1.17 3.52 6.00", "Ta 5.84 8.96 6.20", "Ta 3.51 2.00 6.63", "Ta 3.51 7.43 6.84", "Ta 1.17 0.47 7.14", "Ta 1.17 5.91 7.54", "Ta 5.84 11.39 7.78", "Ta 3.51 4.38 8.15", "Ta 3.51 9.84 8.29", "Ta 1.17 2.91 8.86", "Ta 5.84 8.33 9.03", "Ta 3.51 1.35 9.36", "Ta 3.51 6.75 9.58", "Ta 3.51 12.34 9.76", "Ta 1.17 5.30 10.51", "Ta 5.84 10.73 10.60", "Ta 3.51 3.67 10.86", "Ta 3.51 9.14 10.91", "Ta 1.17 2.33 12.20", "Ta 5.84 7.83 12.20", "Ta 3.51 0.78 12.20", "Ta 3.51 6.20 12.20", "Ta 3.51 11.71 12.20", "Ta 3.51 9.14 13.49", "Ta 3.51 3.67 13.53", "Ta 5.84 10.73 13.79", "Ta 1.17 5.30 13.88", "Ta 3.51 12.34 14.64", "Ta 3.51 6.75 14.81", "Ta 3.51 1.35 15.03", "Ta 5.84 8.33 15.37", "Ta 1.17 2.91 15.53", "Ta 3.51 9.84 16.11", "Ta 3.51 4.38 16.25", "Ta 5.84 11.39 16.62", "Ta 1.17 5.91 16.86", "Ta 1.17 0.47 17.26", "Ta 3.51 7.43 17.55", "Ta 3.51 2.00 17.77", "Ta 5.84 8.96 18.20", "Ta 1.17 3.52 18.39", "Ta 3.51 10.47 18.83", "Ta 3.51 5.05 19.04", "Ta 5.84 12.00 19.33", "Ta 5.84 6.57 19.74", "Ta 1.17 1.09 19.98", "Ta 3.51 8.10 20.34", "Ta 3.51 2.63 20.49", "Ta 5.84 9.56 21.06", "Ta 1.17 4.15 21.22", "Ta 3.51 11.12 21.56", "Ta 3.51 5.72 21.78", "Ta 3.51 0.14 21.96", "Ta 5.84 7.17 22.71", "Ta 1.17 1.74 22.80", "Ta 3.51 8.81 23.06", "Ta 3.51 3.34 23.11"]}, "notes_on_the_results": {"doubts": ["In r²SCAN the cleaved cell is spin-polarised."]}, "run_times": ["search for the boundary's low forms, on the learned potential NEP89 (in LAMMPS) and the learned potential PET-MAD, 2 runs: 361 to 366 s each on 16 vCPUs (AMD EPYC).", "r²SCAN relaxation of the bulk, in our DFT code (1 atoms): 16 s on 16 vCPUs (AMD EPYC).", "r²SCAN relaxation of one form of the boundary, with single points of it and of the perfect crystal, in our DFT code, 3 runs (78 to 86 atoms): 313 to 1,154 s each on 16 vCPUs (AMD EPYC, Intel Xeon).", "r²SCAN relaxation of one form of the boundary, with single points of it and of the perfect crystal, in our DFT code (158 atoms): 953 s on 32 vCPUs (AMD EPYC).", "r²SCAN relaxation of one form of the boundary, with single points of it and of the perfect crystal, in our DFT code (162 atoms): 44 s on one H100.", "r²SCAN single points of the bicrystal and the perfect crystal, in our DFT code (78 atoms): 2,016 s on 16 vCPUs (Intel Xeon).", "search for the weakest cut, on the learned potential PET-MAD (78 atoms): 40 s on 16 vCPUs (AMD EPYC).", "r²SCAN relaxation and single point of the cleaved cell, in our DFT code, 2 runs (78 atoms): 3,925 to 6,957 s each on 16 vCPUs (AMD EPYC, Intel Xeon).", "PBEsol relaxation of the bulk, in our DFT code (1 atoms): 15 s on 16 vCPUs (AMD EPYC).", "PBEsol single points of the bicrystal and the perfect crystal, in our DFT code (78 atoms): 31 s on one H100.", "PBEsol single point of the cleaved cell, in our DFT code (78 atoms): 41 s on one H100.", "RPBE relaxation of the bulk, in our DFT code (1 atoms): 19 s on 16 vCPUs (AMD EPYC).", "RPBE single points of the bicrystal and the perfect crystal, in our DFT code (78 atoms): 34 s on one H100.", "RPBE single point of the cleaved cell, in our DFT code (78 atoms): 31 s on one H100.", "r²SCAN single points of the bicrystal and the perfect crystal, in our DFT code, 2 runs (82 to 158 atoms): 61 to 163 s each on one H100.", "search for the perfect crystal's weakest flat cut, on the learned potential PET-MAD (46 atoms): 26 s on 8 vCPUs (Intel Xeon).", "r²SCAN relaxation and single point of the cleaved cell, in our DFT code (46 atoms): 97 s on one H100."]}